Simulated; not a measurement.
{"formula": "NiTcBr6", "space_group": "P-31m", "property": "electric field gradients and quadrupole couplings", "method": {"name": "r²SCAN+U+rVV10 (U = 2.4 eV on Ni)", "program": "our DFT code", "known_error": "In our tests on 74 crystals, none a known magnet or with a U, 83 quadrupole couplings lay typically 10% from the measured ones, but small ones can be far off, and in four salts with nearly degenerate d orbitals Fe's Mössbauer splittings were mostly 1.6 to 3 times too large."}, "notes": ["The gradients are for atoms at rest. Vzz is the tensor's principal value of largest size. A coupling is the size of eQVzz/h, for the isotope's tabulated quadrupole moment Q (Stone, IAEA, INDC(NDS)-0833, 2021).", "The gradient at Ni is less sure than the known error says. In our repeats of gradients over 0.3 × 10²¹ V/m² that passed our other checks, our DFT code's and VASP's sizes differed by over a quarter at 17 of 48 sites of Ni and 12 of 44 of Ir, against 4% of all others.", "The gradients are those of the magnetic state, whose order, uneven filling of the orbitals or slight distortion can give a site a gradient or an asymmetry that the structure's symmetry forbids. Where it makes a site's atoms differ, the largest is given. An NQR line leaves out the hyperfine field of that order, which would split it.", "The remaining notes are on the crystal's structure and ground state.", "r²SCAN+U+rVV10 can choose the wrong magnetic order, or give one to a crystal that really has none."], "caution": "Some of these results are doubtful; see the notes after them.", "structure": {"cell": {"a": 6.456, "c": 6.178}, "sites": [["Ni", "1a", 0, 0, 0], ["Tc", "1b", 0, 0, 0.5], ["Br", "6k", 0.3108, 0, 0.254]], "relaxed_in": "r²SCAN+U+rVV10 (U = 2.4 eV on Ni)", "starting_structure": "a calculated one from the Alexandria database"}, "values": {"sites": {"Ni": {"Vzz_1e21_V_per_m2": 0.197, "asymmetry": 0.12, "isotope": "61Ni", "quadrupole_coupling_size_MHz": 0.771, "highest_NQR_line_MHz": 0.387}, "Tc": {"Vzz_1e21_V_per_m2": -0.04, "asymmetry": 0.08, "isotope": "99Tc", "quadrupole_coupling_size_MHz": 0.124, "highest_NQR_line_MHz": 0.021}, "Br": {"Vzz_1e21_V_per_m2": -29.2, "asymmetry": 0.83, "Vzz_axis": "at right angles to c", "isotope": "79Br", "quadrupole_coupling_size_MHz": 218, "highest_NQR_line_MHz": 121}}}, "ground_state": {"method": "r²SCAN+U+rVV10", "program": "our DFT code", "energy_above_hull_meV_per_atom": 19, "magnetic_order": "antiferromagnetic"}, "notes_on_the_results": {"notes": ["By Löwdin's projections, Br's p orbital along the axis of Vzz holds 1.93 electrons, and the two across it 1.70 each on average. These counts move charge from anions to cations, so they compare only between sites with like neighbours, and to about 0.03 electron. In our tests such counts followed large changes of a gradient, but not always those of about 10%.", "Where the asymmetry is near 1, Vzz's sign and axis say little.", "The remaining notes are on the crystal's structure and ground state.", "The crystal's relaxation began in space group C2/m with 8 atoms in the primitive cell, and ended within 0.03 Å of the higher symmetry of space group P-31m.", "The crystal has moments on Tc, which has no U, and in our tests on such compounds the gap in r²SCAN+U+rVV10 was typically a third of HSE06's."]}, "run_times": {"this_property": ["Our DFT code, r²SCAN+U+rVV10 single point with electric field gradients (16 atoms, 90 k-points, spin-polarised): 35 s on 16 vCPUs (Intel Xeon).", "Our DFT code, r²SCAN+U+rVV10 single point (16 atoms, 90 k-points, spin-polarised): 49 s on 16 vCPUs (Intel Xeon).", "Together these used 22 vCPU-minutes."]}}